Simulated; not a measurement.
{"film": "amorphous In–Ga–Zn oxide (In:Ga:Zn = 4:1:1)", "defect": "one added H", "method": "Plane-wave PAW DFT in VASP 6.6.1, with the potentials In_d, Ga_d_GW, Zn, O and H, at 450 eV, in a periodic amorphous cell of about 72 metal atoms, made self-consistent at the one k-point (¼, ¼, ¼). Each run begins with a rough one in PBEsol, which in a charged cell gives a BRMIX warning, as it starts from neutral atoms. Every run is a single point at a structure that r²SCAN relaxed in our DFT code, in a cell that a learned potential had quenched. A defect's structure is a minimum from a search about one site. It needn't be the lowest there, nor its charge the stable one. The cell has one defect for about 100 O, and a uniform background cancels any charge. Its O are matched to the perfect film's by the least movement, which also names any vacant site, and a distance from the defect is from the nearest of that site and its H. r²SCAN and LAK are meta-GGAs, and HSE06 is a screened hybrid. A quadrupole coupling, as NMR sees it, is C_Q = eQV_zz/h, where V_zz is the largest principal value in size of the electric field gradient at the nucleus, with the atoms at rest and no spin. η is that tensor's asymmetry, from 0 to 1, and near 1 the sign of C_Q means little. Q is 2.85783 for ²H, −25.58 for ¹⁷O, 772 for ¹¹⁵In, 107 for ⁷¹Ga and 122 for ⁶⁷Zn, in mb (Pyykkö, Mol. Phys. 116, 1328, 2018), the last good to 8%. The cores are frozen, so their polarisation is left out. The atoms described are any H, any hydroxyl's O, the nearest metal to any H on metal and, where electrons are trapped, the nearby metal or pair of metals whose spheres gain most s electrons in r²SCAN. Beside an H, those must also match the metals that hold the electrons in our DFT code. If that leaves no O or no metal, the most changed one is added, which is that within 4 Å whose 1s level the defect moves most, up or down. In, Ga and Zn count as bonded to O within 2.65, 2.35 and 2.5 Å, and to H within 2.45, 2.2 and 2.25, and H to O within 1.3.", "film's_making": "The film is modelled by 7 cubic, periodic and stoichiometric cells of 174 atoms, with no surface and no hydrogen of their own. A learned potential cooled each from a melt, at 10 K/ps from 1,900 to 700 K, at no pressure. 1 more of this film's cells was dropped for beginning to crystallise. r²SCAN relaxed the cells to zero pressure, though a cube keeps a shear stress of about 1 GPa, and aged them: it put a vacancy (neutral, and +2) or a proton at each O, or a hydride beside each metal atom, relaxed, undid that and relaxed again, and kept any form that was over 0.04 eV lower with no O–O or metal–metal bond. A wider search can still find lower ones. A sputtered or ALD film isn't made so, and its structure may differ.", "known_errors": "Against PySCF's r²SCAN with all electrons in 11 small molecules, the gradients at In, Ga and Zn were on average 10 to 12% too small with the usual potentials, and 2 to 4% with semicore ones, which free the next s and p shells. With either they were about 4% too small at O, and 3% too large at H. In four cells of amorphous InGaZnO₄, semicore potentials raised In's by 10%, Ga's by 9% and Zn's by 4%. No value here is corrected for that. In five defects' cells with the usual potentials, a cutoff of 600 eV or four k-points moved an element's in r²SCAN by under 1% on average. No larger cell was tried, and no second code has repeated a film.", "lab_check": "Against seven measured couplings of Zn, Ga and O in crystalline oxides and hydroxides, r²SCAN's median miss was 20%, which misses our bar of 15%, LAK's 20% and HSE06's 18%. r²SCAN's were 20 to 26% too small at three Ga, 43% at the one Zn, and up to 17% too large at three O. With semicore potentials, which we tried afterwards, its median miss was 18%. We found none at In or H, or in a film.", "series": "Quadrupole couplings: added H atoms in amorphous In–Ga–Zn oxide (In:Ga:Zn = 4:1:1)", "cell": {"name": "cell 1, site 98", "atoms_with_no_defect": "In48 Ga12 Zn12 O102", "side_Å": 13.16, "film's_density_g/cm³": 6.37}, "charge": "−1", "hydrogen_is": "a hydroxyl", "atoms_within_4_Å_of_the_defect_or_described_below,_by_their_numbers_in_this_cell,_xyz_in_Å": "H 174: 0.00 0.00 0.00; O 117: 0.99 -0.10 0.21; O 136: -1.47 0.22 -0.46; In 35: -0.62 0.65 -2.27; In 12: 0.82 -1.63 1.63; In 0: 1.59 1.91 0.57; O 154: 0.53 2.27 -1.37; O 169: -1.12 -1.00 2.26; O 98: -0.41 2.48 1.24; O 72: 0.13 -1.37 -2.46; In 7: -1.82 0.99 2.03; Ga 57: -2.68 -1.11 -0.84; O 119: 1.16 -2.98 -0.01; In 22: 1.98 -1.95 -1.70; O 74: -2.17 -2.58 0.15; O 87: 3.53 -1.18 -0.62; O 143: 1.77 -0.76 3.30; In 29: -0.96 3.73 -0.44; Ga 48: -2.38 -2.38 1.99; O 106: 1.92 2.35 2.57; In 39: -3.72 1.77 0.28", "about_this_form": ["Its H is bonded as at charge +1, and metals nearby trap the two further electrons. Except in Ga-rich films with no In, such forms nearly always lie over their site's form at +1 in HSE06, even with the Fermi level at the conduction edge.", "The film doesn't go back once this defect is undone, so its changes include a lasting rearrangement."], "nuclei": [{"nucleus": "²H of atom 174", "is": "a hydroxyl's H", "neighbours_(and_how_many_O_each_metal_has)": "nearest O at 1.014 and 1.56 Å; its O has In at 2.10 Å (5 O), In at 2.13 Å (5 O)", "C_Q_MHz": {"r²SCAN": 0.156, "LAK": 0.152, "HSE06": 0.156}, "η": {"r²SCAN": 0.11, "LAK": 0.11, "HSE06": 0.11}}, {"nucleus": "¹⁷O of atom 117", "is": "a hydroxyl's O", "neighbours_(and_how_many_O_each_metal_has)": "In at 2.10 Å (5 O), In at 2.13 Å (5 O); H at 1.014 Å", "from_the_defect_Å": 1.01, "in_the_perfect_film": "In at 2.11 Å (5 O), In at 2.13 Å (5 O), In at 2.21 Å (5 O)", "moved_from_there_Å": 0.34, "in_the_perfect_film_in_r²SCAN": {"C_Q_MHz": 4.42, "η": 0.42}, "C_Q_MHz": {"r²SCAN": 3.97, "LAK": 3.94, "HSE06": 4.11}, "η": {"r²SCAN": 0.77, "LAK": 0.97, "HSE06": 0.69}}, {"nucleus": "¹¹⁵In of atom 7", "is": "a metal with a share of the trapped electrons", "neighbours": "O at 2.12, 2.14, 2.20 and 2.63 Å; nearest metal In at 2.69 Å", "from_the_defect_Å": 2.9, "in_the_perfect_film": "O at 2.06, 2.07, 2.12, 2.21 and 2.21 Å; nearest metal In at 3.15 Å", "moved_from_there_Å": 0.43, "s_electrons_gained_in_r²SCAN": 0.12, "in_the_perfect_film_in_r²SCAN": {"C_Q_MHz": -251, "η": 0.35}, "C_Q_MHz": {"r²SCAN": -330, "LAK": -339, "HSE06": -349}, "η": {"r²SCAN": 0.71, "LAK": 0.67, "HSE06": 0.7}}, {"nucleus": "¹¹⁵In of atom 39", "is": "a metal with a share of the trapped electrons", "neighbours": "O at 2.07, 2.11 and 2.16 Å; nearest metal In at 2.69 Å", "from_the_defect_Å": 4.13, "in_the_perfect_film": "O at 2.02, 2.04, 2.05 and 2.12 Å; nearest metal In at 3.15 Å", "moved_from_there_Å": 0.38, "s_electrons_gained_in_r²SCAN": 0.1, "in_the_perfect_film_in_r²SCAN": {"C_Q_MHz": 210, "η": 0.76}, "C_Q_MHz": {"r²SCAN": -286, "LAK": -297, "HSE06": -305}, "η": {"r²SCAN": 0.55, "LAK": 0.51, "HSE06": 0.55}}], "other_atoms_within_4_Å": {"columns": "the atom (and its neighbours), its distance from the defect in Å, C_Q in MHz in the perfect film in r²SCAN, the same here in r²SCAN, LAK and HSE06, and η here in r²SCAN", "rows": ["O 136 (In2Ga) 1.56 4.92 4.08 3.79 4.28 0.27", "In 35 (5 O) 2.44 266 -253 -251 -266 0.54", "In 12 (5 O) 2.45 212 264 258 272 0.34", "In 0 (5 O) 2.55 282 297 293 315 0.12", "O 154 (In3Ga) 2.70 1.64 2.24 2.14 2.33 0.79", "O 169 (In2Ga) 2.72 5.74 5.28 4.96 5.48 0.29", "O 98 (In4) 2.81 -1.39 -2.29 -2.20 -2.39 0.42", "O 72 (In2Ga) 2.82 4.73 5.41 5.07 5.65 0.15", "Ga 57 (4 O) 3.03 -12.9 5.9 6.0 6.2 0.56", "O 119 (In3Zn) 3.20 2.28 2.16 2.05 2.26 0.40", "In 22 (5 O) 3.26 226 225 -224 -239 0.99", "O 74 (InGa2) 3.38 3.99 5.17 4.83 5.37 0.41", "O 87 (In2Zn) 3.77 5.06 4.96 4.52 5.21 0.48", "O 143 (In3) 3.82 5.31 4.65 4.37 4.82 0.69", "In 29 (5 O) 3.88 -87 133 132 140 0.88", "Ga 48 (4 O) 3.91 20.1 17.5 17.4 18.1 0.84", "O 106 (In3) 3.98 4.76 4.65 4.19 4.96 0.05"]}, "run_times": ["r²SCAN ground state, with core levels and field gradients, in VASP, 2 runs (174 to 175 atoms): 475 to 817 s each on 16 vCPUs (AMD EPYC, Intel Xeon).", "LAK ground state, with core levels and field gradients, in VASP (175 atoms): 1,116 s on 16 vCPUs (AMD EPYC).", "HSE06 ground state, with core levels and field gradients, in VASP (175 atoms): 4,342 s on 16 vCPUs (Intel Xeon)."]}